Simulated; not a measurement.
{"formula": "C12H10ClFN2O2", "space_group": "P-1", "property": "orbital make-up of the electronic states", "method": {"name": "r²SCAN+rVV10, with Löwdin's projections of the states", "program": "our DFT code", "known_error": "In our tests on 61 crystals, our DFT code and VASP agreed within 0.05 eV on a centre and 1 point on a share nine times in ten, but another choice of orbitals often changes a share by 10 to 60% of itself, and typically moves a centre by 0.1 eV, or by 0.3 for an early metal's d and 0.7 for a metal's p."}, "notes": ["Our DFT code projects the states on free atoms' orbitals, made orthogonal by Löwdin's method, and our own script averages over energy, so counts and shares are approximate.", "A shell's centre is the mean energy of the middle 80% of its filled states, over all its element's atoms, and its marks are the means around their 10% and 90% points. Its count includes its share of the bonds, so a formally empty shell has one too.", "Energies are from the valence-band top, and states are counted down to −12 eV. A shell may have gaps between its marks, so its centre is a mean and needn't be a level. Weight in a distant band can pull a mark far out, and the centre too.", "The shares of the highest filled and the lowest empty state are means over any states that are degenerate with them. Those within 0.3 eV can differ, since a flatter band nearby can outweigh that state.", "The rest of the states lies in shells that aren't named, such as most elements' outer s, or in no orbital, as between the atoms.", "The remaining notes are on the crystal's structure and ground state.", "In a crystal of molecules, the gap in r²SCAN+rVV10 was typically 35 to 45% narrower than by G₀W₀ in our tests."], "caution": "Some of these results are doubtful; see the notes after them.", "values": {"filled_shells": {"C 2p": {"electrons_per_atom": 2.6, "centre_eV": -5.2, "lower_mark_eV": -9.8, "upper_mark_eV": -1.2}, "H 1s": {"electrons_per_atom": 0.6, "centre_eV": -6.37, "lower_mark_eV": -9.9, "upper_mark_eV": -3.6}, "O 2p": {"electrons_per_atom": 4.8, "centre_eV": -3.76, "lower_mark_eV": -7.8, "upper_mark_eV": -1.2}, "N 2p": {"electrons_per_atom": 3.6, "centre_eV": -5.05, "lower_mark_eV": -10.2, "upper_mark_eV": -1.3}, "Cl 3p": {"electrons_per_atom": 5.0, "centre_eV": -3.42, "lower_mark_eV": -6.8, "upper_mark_eV": -1.6}, "F 2p": {"electrons_per_atom": 5.3, "centre_eV": -5.94, "lower_mark_eV": -9.0, "upper_mark_eV": -3.2}}, "shares_within_0.3_eV_of_the_valence_band_top_percent": {"C 2p": 67, "N 2p": 16, "O 2p": 9, "F 2p": 6, "the rest": 1}, "shares_within_0.3_eV_of_the_conduction_band_bottom_percent": {"C 2p": 77, "N 2p": 11, "O 2p": 7, "Cl 3p": 1, "the rest": 4}, "shares_of_the_highest_filled_state_percent": {"C 2p": 72, "N 2p": 12, "F 2p": 8, "O 2p": 6, "the rest": 1}, "shares_of_the_lowest_empty_state_percent": {"C 2p": 74, "N 2p": 16, "O 2p": 5, "the rest": 5}}, "structure": {"cell": {"a": 6.659, "b": 7.843, "c": 11.68, "alpha": 83.31, "beta": 83.21, "gamma": 68.18}, "sites": [["C", "2i", -0.001, 0.2333, 0.4791], ["C", "2i", 0.0048, 0.3589, 0.3862], ["C", "2i", 0.1742, 0.1635, 0.5457], ["C", "2i", 0.1844, 0.4126, 0.3607], ["C", "2i", 0.2429, 0.7346, 0.9095], ["C", "2i", 0.2486, 0.9104, 0.8968], ["C", "2i", 0.2549, 0.6448, 0.0193], ["C", "2i", 0.2741, 0.9106, 0.0897], ["C", "2i", 0.2758, 0.731, 0.1128], ["C", "2i", 0.3153, 0.6258, 0.2283], ["C", "2i", 0.3529, 0.215, 0.5239], ["C", "2i", 0.3589, 0.3402, 0.4304], ["H", "2i", 0.0425, 0.575, 0.2169], ["H", "2i", 0.1326, 0.5813, 0.666], ["H", "2i", 0.1396, 0.8083, 0.4993], ["H", "2i", 0.2215, 0.236, 0.9152], ["H", "2i", 0.228, 0.6695, 0.836], ["H", "2i", 0.2406, 0.9869, 0.813], ["H", "2i", 0.2502, 0.5072, 0.0321], ["H", "2i", 0.3218, 0.3365, 0.8123], ["H", "2i", 0.4837, 0.1605, 0.5806], ["H", "2i", 0.4954, 0.3847, 0.4128], ["O", "2i", 0.1896, 0.3482, 0.8627], ["O", "2i", 0.4711, 0.6163, 0.2804], ["N", "2i", 0.1766, 0.5383, 0.2639], ["N", "2i", 0.2602, 0.9985, 0.9858], ["Cl", "2i", 0.275, 0.0371, 0.202], ["F", "2i", 0.1689, 0.0403, 0.6365]], "relaxed_in": "r²SCAN+rVV10", "starting_structure": "a measured one from the Crystallography Open Database"}, "ground_state": {"method": "r²SCAN+rVV10", "program": "our DFT code", "energy_above_hull_meV_per_atom": 279, "magnetic_order": "none"}, "notes_on_the_results": {"notes": ["What a shell has below the lowest energy that is counted, as in the 2s bands of N, O and F, is left out, so its count can be short. That limit may run through a band here, so the marks and centres of N 2p may depend on it.", "The remaining notes are on the crystal's structure and ground state.", "Its volume ends 6% smaller than in the measured structure from which it began. The calculation leaves out thermal and zero-point expansion."]}, "run_times": {"this_property": ["Our DFT code, r²SCAN+rVV10 single point with density of states (56 atoms, 48 k-points, 360-point k-mesh for the density of states): 3.1 min on 16 vCPUs (Intel Xeon)."]}}